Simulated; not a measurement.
{"formula": "HgSO4", "space_group": "Pmn2_1", "property": "relaxed structure and ground state", "method": {"name": "r²SCAN+D4", "program": "dft", "in_general": "The crystal is relaxed with density functional theory in a plane-wave PAW code, using r²SCAN+D4, with spin. That is r²SCAN, a meta-GGA functional, with the D4 correction for dispersion forces. DFT starts from a learned potential's guess (PET-MAD or PET-OMat) where that lies near the starting structure, and from the starting structure too where the guess goes far. A few collinear magnetic orders are tried wherever a moment survives, and the relaxation keeps the starting symmetry unless such an order lowers it. All this is at 0 K, for perfectly ordered crystals, without zero-point energy, spin–orbit coupling or a Hubbard U. D4 adds an attraction between pairs of atoms, whose strength goes by their elements, their numbers of neighbours and their estimated charges, and a term for triples. For many elements the pairs' strength can change abruptly with the number of neighbours, which put steps of up to 40 meV per atom in the energies of their measured crystals as we scaled the cells. Such steps turned up with Be, Na, Mg, K, Ca, Cr, Mn, Fe, Co, Ni, Rb, Sr, Tc, Ru, Pd, In, Sn, Cs, Ba, Eu, Re, Os, Tl and Pb, though seldom with some of them. Smaller ones, of up to about 7 meV per atom, also turned up with some of the other elements, most often Mo and W."}, "values": {"volume_Å3_per_atom": 12.68, "density_g_per_cm3": 6.48, "formation_energy_eV_per_atom": -1.175, "band_gap_eV": 2.03, "least_direct_gap_eV": 2.5, "magnetic_order": "none"}, "structure": {"cell": {"a": 6.62, "b": 4.766, "c": 4.821}, "sites": [["Hg", "2a", 0, 0.1755, 0], ["S", "2a", 0, 0.6748, 0.4888], ["O", "2a", 0, 0.3689, 0.4367], ["O", "2a", 0, 0.714, 0.7923], ["O", "4b", 0.1776, 0.8112, 0.355]], "relaxed_in": "r²SCAN+D4", "starting_structure": "a measured one from the Crystallography Open Database", "before_relaxation": {"space_group": "Pmn2_1", "cell": {"a": 6.572, "b": 4.778, "c": 4.812}, "sites": [["Hg", "2a", 0, 0.1724, 0], ["S", "2a", 0, 0.6745, 0.4944], ["O", "2a", 0, 0.3709, 0.432], ["O", "2a", 0, 0.7124, 0.7893], ["O", "4b", 0.1791, 0.8104, 0.3561]]}}, "measured": ["Measured at an unlisted temperature: a = 6.572 Å, b = 4.778 Å and c = 4.812 Å (Zeitschrift für Kristallographie 153, 121, 1980; COD 8103528). The relaxed volume is 0.7% larger. In the measured cell, the relaxed fractional coordinates put every atom within 0.03 Å of its measured place."], "notes_on_the_results": {"notes": ["Relaxed HgSO₄: space group Pmn2_1, 12 atoms in the primitive cell, 12.68 Å³ per atom, 6.48 g/cm³", "Neighbours: Hg has 8 O at 2.25 to 2.87 Å. S has 4 O (2 at 1.48 and 2 at 1.49 Å). O1 has 1 S at 1.48 Å and 2 Hg at 2.30 and 2.87 Å. O2 has 1 S at 1.48 Å and 2 Hg at 2.42 and 2.75 Å. O3 has 1 S at 1.49 Å and 2 Hg at 2.25 and 2.71 Å.", "Formation energy: −1.175 eV per atom, from solid Hg (space group R-3m), orthorhombic S₈ (space group Fddd) and O₂ molecules.", "Magnetism: no moments survive from a start with parallel spins.", "Band gap (r²SCAN+D4): 2.03 eV, indirect, from the zone-boundary point k = (0.5, 0, 0.5) to Γ. The least direct gap is 2.50 eV, at Γ. Here k is in the reciprocal axes of the conventional cell."]}, "run_times": {"this_calculation": ["r²SCAN+D4 single point, 2 runs (12 atoms): 14 s (72 k-points, spin-polarised) and 16 s (240 k-points) on 4 vCPUs (AMD EPYC).", "r²SCAN+D4 relaxation (12 atoms, 72 k-points, 7 steps): 19 s on 4 vCPUs (Intel Xeon).", "r²SCAN+D4 single point with band energies, 3 runs (12 atoms, 72 k-points): from 8 s (bands at 10 k-points) to 16 s (bands at 103 k-points) on 4 vCPUs (AMD EPYC), summing to 35 s.", "Together these used 5.6 vCPU-minutes."]}}